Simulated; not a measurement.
{"formula": "K6OBr2Cl2", "space_group": "C2/m", "property": "spin–orbit splittings at the band edges", "method": {"name": "r²SCAN with spin–orbit coupling", "program": "dft", "known_error": "In our tests on 11 semiconductors with no atom heavier than tellurium, r²SCAN's split-off energies were typically 5% under the measured ones (in Carrier and Wei, arXiv:cond-mat/0403409), while its gaps are usually too narrow, and its spin splittings have had only one test against measurement (Sakano et al., arXiv:1205.3005)."}, "notes": ["The bands, and so the gap, were made self-consistent with spin–orbit coupling, with no atom moved.", "The crystal has an inversion, which with time reversal keeps every level twofold, so no band's spins are split.", "Coordinates of k are in the reciprocal axes of the conventional cell.", "The remaining notes are on the crystal's structure and ground state.", "The gap in r²SCAN+rVV10 is typically 20 to 30% too narrow, by our tests."], "values": {"r²SCAN_gap_without_the_coupling_eV": 2.01, "r²SCAN_gap_with_the_coupling_eV": 2.01, "valence_top_at": "zone-boundary point k = (0, 1, 0)", "conduction_bottom_at": "Γ", "valence_spin_splitting_meV": 0, "valence_spin_splitting_coefficient_α_eV_Å": 0, "conduction_spin_splitting_meV": 0, "conduction_spin_splitting_coefficient_α_eV_Å": 0}, "structure": {"cell": {"a": 7.776, "b": 12.718, "c": 7.76, "beta": 109.79}, "sites": [["K", "4i", 0.1991, 0, 0.7944], ["K", "8j", 0.2095, 0.1513, 0.2031], ["O", "2a", 0, 0, 0], ["Br", "4h", 0, 0.1829, 0.5], ["Cl", "4g", 0, 0.3428, 0]], "relaxed_in": "r²SCAN+rVV10", "starting_structure": "a calculated one from the Alexandria database"}, "ground_state": {"method": "r²SCAN+rVV10", "program": "dft", "energy_above_hull_meV_per_atom": 42, "magnetic_order": "none"}, "notes_on_the_results": {"notes": ["Without the coupling, the valence edge at the zone-boundary point k = (0, 1, 0) has three levels within 110 meV. With it, the second pair of levels there lies 85 meV lower than the first, and the third 114 meV lower. The closest fit to one threefold level has a split-off energy of 22 meV. That doesn't count as a value, since unrelated levels can fit so small an energy by chance.", "Without the coupling, the conduction edge isn't a threefold level that lies clear of the other bands, so it gets no split-off energy."]}, "run_times": {"this_property": ["r²SCAN single point, 2 runs (11 atoms): 9 s (3×3×3 k-mesh) and 19 s (5×5×5 k-mesh) on 4 vCPUs (Intel Xeon).", "r²SCAN single point with band energies (11 atoms, 3×3×3 k-mesh, bands at 73 k-points): 9 s on 16 vCPUs (Intel Xeon).", "r²SCAN single point with band energies (11 atoms, 3×3×3 k-mesh, bands at 11 k-points): 10 s on 4 vCPUs (Intel Xeon).", "r²SCAN+SOC single point with band energies (11 atoms, 3×3×3 k-mesh, with a search for the band edges over many further k-points): 9 s on 16 vCPUs (Intel Xeon).", "Together these used 7.3 vCPU-minutes."]}}